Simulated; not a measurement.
{"formula": "ZnCO3", "space_group": "R-3c", "property": "the elastic constants, and the bulk, shear and Young's moduli", "method": {"name": "small strains, starting from the crystal as relaxed in optB86b-vdW", "program": "VASP 6.6.1", "run_in": "optB86b-vdW", "as_run": ["VASP strained the relaxed crystal, in optB86b-vdW."], "by_quantity": ["bulk modulus: optB86b-vdW, Hill's mean"], "in_general": "The cell is strained slightly along each independent direction, its atoms are relaxed, and the elastic constants are read from the stresses, in the ground state's own method and magnetic order. The moduli are Hill's means for a dense polycrystal at 0 K. They say how a perfect crystal gives at first, and nothing of when it yields or breaks. Our DFT code, VASP or ABINIT gives the forces and stresses, and our own scripts fit the constants to them. Outside our DFT code they also relax the atoms, and they correct VASP's stress for its cutoff."}, "notes": ["VASP strained the relaxed crystal, in optB86b-vdW."], "values": {"bulk_modulus_in_GPa": 128, "shear_modulus_in_GPa": 55, "Young's_modulus_in_GPa": 143}, "structure": {"cell": {"a": 4.682, "c": 14.958}, "sites": [["Zn", "6b", 0, 0, 0], ["C", "6a", 0, 0, 0.25], ["O", "18e", 0.2765, 0, 0.25]], "relaxed_in": "optB86b-vdW", "starting_structure": "a measured one from the Crystallography Open Database"}, "notes_on_the_results": {"notes": ["Elastic constants in GPa (atoms relaxed under strains of about 1%, x along a and y in the plane of a and b): C₁₁ = 252, C₁₂ = 112, C₁₃ = 78.7, C₃₃ = 153, C₄₄ = 42.7, C₁₄ = 8.3.", "A polycrystal, by Hill's mean: bulk modulus 128 GPa, shear modulus 54.6 GPa, Young's modulus 143 GPa, Poisson's ratio 0.31."]}, "run_times": {"this_calculation": ["The learned potential PET-OMat, finite-difference Hessian to precondition DFT's relaxation, 4 runs (10 atoms): 10 to 11 s each on 4 vCPUs (AMD EPYC), summing to 43 s.", "VASP, optB86b-vdW relaxation in a fixed cell for the elastic constants, 4 runs (10 atoms, 200 k-points): from 43 s (2 steps) to 2.6 min (3 steps) on 16 vCPUs, summing to 6.1 min.", "Together these used 1.7 vCPU-hours."]}}